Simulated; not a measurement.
{"formula": "WSe2", "space_group": "P-6m2", "property": "lattice thermal conductivity", "of": {"temperature_K": 300}, "method": {"name": "the phonons' Boltzmann equation with three-phonon, four-phonon and isotope scattering, and wave-like tunnelling between branches, on forces from r²SCAN+rVV10", "program": "The DFT code, phono3py 4.13 and FourPhonon 1.3, with our own scripts for the force constants", "known_error": "In our test of r²SCAN+rVV10 near 300 K on 14 crystals of layers or chains, and none of molecules, it was typically a factor of 1.4 from the measured value, and mostly too high."}, "notes": ["The conductivity is a mean over directions, for the perfect lattice as it is at 0 K, whether or not that survives to this temperature.", "The force constants were fitted to the forces in 90 randomly displaced supercells, with Born charges found by perturbation theory with r²SCAN.", "Across weak bonds the value is the least sure: in three layered crystals, other random supercells moved it by 11 to 24%, and the ratio of the best direction to the worst by up to 37%.", "The strongest bonds set the cubic forces' share, which says little of a loosely held atom.", "The carriers' medians are weighted by the heat that each mode carries, and that of the free path needn't be the product of the other two. These medians follow whichever modes still carry the heat, so more scattering can raise them.", "The carriers' speed along a direction is only its part that way, and the figures that name no direction are of the mean.", "Branches are counted from the lowest at each wavevector.", "The phonons' mesh has 675 wavevectors, and a listed mode's share of the heat is that of all its equivalent wavevectors together. The modes nearest Γ also stand for the longer waves that the mesh misses, so their shares, and those of the lowest frequencies, depend on the mesh.", "The grains' walls are taken to scatter every phonon. The values by axis within one grain include tunnelling.", "An element's sites are numbered in the order in which the structure lists them.", "Wavevectors q are in the reciprocal axes of the conventional cell.", "The values leave out spin–orbit coupling.", "The remaining notes are on the crystal's structure and ground state.", "The gap in r²SCAN+rVV10 is typically 20 to 30% too narrow, by our tests.", "With spin–orbit coupling a gap in r²SCAN+rVV10 is usually too narrow, so it needn't be nearer the real one than the gap without."], "caution": "Some of these results are doubtful; see the notes after them.", "structure": {"cell": {"a": 3.303, "c": 26.503}, "sites": [["W", "1a", 0, 0, 0], ["W", "1d", "1/3", "2/3", 0.5], ["W", "2g", 0, 0, 0.2517], ["Se", "2g", 0, 0, 0.4372], ["Se", "2h", "1/3", "2/3", 0.0628], ["Se", "2i", "2/3", "1/3", 0.1889], ["Se", "2i", "2/3", "1/3", 0.3145]], "relaxed_in": "r²SCAN+rVV10", "starting_structure": "a calculated one from the Open Quantum Materials Database"}, "values": {"conductivity_W_per_m_K": 39, "conductivity_by_axis_W_per_m_K": {"a": 57, "b": 57, "c": 1.4}, "isotopically_pure_conductivity_W_per_m_K": 42, "conductivity_in_100_nm_grains_W_per_m_K": 15, "conductivity_by_axis_within_one_100_nm_grain_W_per_m_K": {"a": 23, "b": 23, "c": 0.47}, "frequency_below_which_heat_is_carried_in_100_nm_grains_cm-1": {"50%": 80, "90%": 120}, "percent_of_heat_by_the_lowest_three_branches_in_100_nm_grains": 26, "lattice_thermal_diffusivity_mm2_per_s": 21, "isochoric_heat_capacity_MJ_per_m3_K": 1.84, "heat_carriers": {"median_free_path_nm": 160, "median_speed_km_per_s": 2.6, "median_lifetime_ps": 51, "percent_of_heat_capacity_that_carries_half_the_heat": 3.6}, "heat_carriers_along_the_best_direction": {"median_speed_km_per_s": 2.2, "median_lifetime_ps": 51, "percent_of_heat_capacity_that_carries_half_the_heat": 2.5}, "heat_carriers_along_the_worst_direction": {"median_speed_km_per_s": 1.3, "median_lifetime_ps": 230, "percent_of_heat_capacity_that_carries_half_the_heat": 0.04}, "frequency_below_which_heat_is_carried_cm-1": {"50%": 69, "90%": 107}, "percent_of_heat_by_frequency_cm-1": {"0 to 40": 23, "40 to 60": 14, "60 to 80": 28, "80 to 100": 20, "100 to 120": 11, "over 120": 4}, "percent_of_heat_by_branch": {"1": 9, "2": 8, "3": 7, "4": 6, "5": 8, "6": 7, "7 to 36": 55}, "modes_that_carry_the_most_heat": [{"branch": 9, "at": "q = (1/15, 0, 1/3)", "equivalent_wavevectors": 12, "frequency_cm-1": 36, "speed_km_per_s": 4.5, "lifetime_ps": 110, "percent_of_heat": 3.4}, {"branch": 9, "at": "q = (1/15, 0, 0)", "equivalent_wavevectors": 6, "frequency_cm-1": 36, "speed_km_per_s": 4.5, "lifetime_ps": 130, "percent_of_heat": 2.4}, {"branch": 10, "at": "q = (1/15, 0, 1/3)", "equivalent_wavevectors": 12, "frequency_cm-1": 38, "speed_km_per_s": 4.4, "lifetime_ps": 92, "percent_of_heat": 1.8}, {"branch": 9, "at": "q = (1/15, 1/15, 1/3)", "equivalent_wavevectors": 12, "frequency_cm-1": 61, "speed_km_per_s": 4.0, "lifetime_ps": 67, "percent_of_heat": 1.3}, {"branch": 12, "at": "q = (2/15, 1/15, 1/3)", "equivalent_wavevectors": 24, "frequency_cm-1": 88, "speed_km_per_s": 3.2, "lifetime_ps": 54, "percent_of_heat": 1.3}, {"branch": 11, "at": "q = (2/15, 0, 1/3)", "equivalent_wavevectors": 12, "frequency_cm-1": 71, "speed_km_per_s": 3.9, "lifetime_ps": 86, "percent_of_heat": 1.2}, {"branch": 11, "at": "q = (2/15, 1/15, 1/3)", "equivalent_wavevectors": 24, "frequency_cm-1": 87, "speed_km_per_s": 3.2, "lifetime_ps": 53, "percent_of_heat": 1.2}, {"branch": 9, "at": "q = (2/15, 0, 1/3)", "equivalent_wavevectors": 12, "frequency_cm-1": 69, "speed_km_per_s": 4.0, "lifetime_ps": 73, "percent_of_heat": 1.2}], "heat_capacity_weighted_anharmonic_linewidth_percent_of_frequency": 0.22, "cubic_forces_at_classical_thermal_displacements_percent_of_harmonic": 13, "four_phonon_percent_of_heat_carrying_phonons_scattering": 2, "tunnelling_percent_of_conductivity": 0}, "measured": ["Measured on WSe2 (phase not stated): thermal conductivity 0.05 W/(m K) (along c, record low value, not typical of bulk crystal).", "Measured on WSe2 (P63/mmc): thermal conductivity 40 W/(m K) (in the basal plane, 295 K, time-domain thermoreflectance).", "Measured on WSe2 (phase not stated): thermal conductivity 40 W/(m K) (in the basal plane, 298 K, two-dimensional sample).", "Measured on WSe2 (P63/mmc): thermal conductivity 2.45 W/(m K) (along c, 295 K, time-domain thermoreflectance)."], "ground_state": {"method": "r²SCAN+rVV10", "program": "dft", "energy_above_hull_meV_per_atom": 5, "magnetic_order": "none"}, "notes_on_the_results": {"notes": ["The conductivity would be 3% higher without four-phonon scattering, and 19% lower in the relaxation-time approximation.", "Our own correction for the longest sound waves, which phono3py's mesh samples poorly, gives 5% of the conductivity.", "By the fitted force constants, the lowest optical mode at Γ is 11 cm⁻¹, moving the atoms mostly perpendicular to c, with 54% of its kinetic energy on W (38% on W1 and 12% on W2) and 46% on Se (32% on Se2 and 11% on Se1); and the lowest mode of the waves that double the cell, at A, is 6 cm⁻¹, moving the atoms mostly perpendicular to c, with 54% of its kinetic energy on W (32% on W3 and 22% on W2) and 46% on Se (19% on Se1 and 14% on Se4). Under 40 cm⁻¹ the fit can be off by tens of cm⁻¹, and can hide a weak instability. A mode can be low because its atoms are heavy, so these shares needn't show which atom is held most loosely.", "In its harmonic spectrum, by frozen waves, a mode at Γ or on the zone's boundary is too soft, beside the calculation's noise, to be sure of its frequency or that it's real.", "The remaining notes are on the crystal's structure and ground state.", "The crystal lies 5 meV per atom above another structure of this formula, a measured one (COD 9012193) in space group P6_3/mmc."]}, "run_times": {"this_property": ["Drawing of randomly displaced supercells: 2 s on 4 vCPUs (AMD EPYC).", "r²SCAN+rVV10 single point, 94 runs: from 7 s (36 atoms, 9 k-points) to 41 s (60 atoms, 12 k-points) on 16 vCPUs, summing to 31 min.", "r²SCAN DFPT permittivity and Born charges with their ground state (12 atoms, 64 k-points, further k-points of its own for the field's response): 17 s on 16 vCPUs (AMD EPYC).", "phono3py and FourPhonon, phonon Boltzmann transport with three-phonon scattering and randomly sampled four-phonon processes, after a fit of force constants to given forces (12 atoms, 675 three-phonon q-points): 3.2 min on 16 vCPUs (Intel Xeon).", "Together these used 9.3 vCPU-hours."]}}